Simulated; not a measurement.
{"material": "amorphous B₀.₈Si₀.₂O₁.₆ on SiGe", "family": "amorphous insulators on silicon, germanium and other cubic channels", "design": {"channel": "SiGe", "host": "B", "guest": "Si", "share": 0.2, "nitrogen": 0}, "what": "one cell of amorphous B₀.₈Si₀.₂O₁.₆", "formula": "B40O80Si10", "method": "Quenched from the melt with the learned potential PET-MAD, which also gave the vibrations, and relaxed with its cell in r²SCAN (our DFT code). The gap with vibrations is from one snapshot, so its difference from the gap at rest is noisy. A gap is at Γ. It passes over one filled level for every 20 anions, and up to as many empty ones that are spread over fewer than ten atoms. The optical permittivity is from r²SCAN in VASP.", "check_against_measurements": {"summary": "This method failed its check, against internal photoemission from one group on 12 channels and photoemission from seven groups on silicon. Between channels, a change in the insulator's conduction edge over the channel's valence edge was 0.68 eV off (root mean square), where 0.5 was allowed and predicting no change gives 0.70. A change of insulator was 0.69 eV off for electrons, against 0.64, and 0.87 for holes, against 0.92. Without silica, both were about twice as far off as predicting no change. Against internal photoemission, the conduction edges of insulators other than silica lay 0.5 eV too low on silicon, on average, and 0.5 eV too high on germanium. Barriers for holes were 0.7 eV too high on average, and Al₂O₃'s and HfO₂'s on silicon 0.9 to 2.3 eV too high. Nine of the alloy channels weren't compared, SiGe among them. The channel's gap, which the barrier for electrons subtracts, is unchecked, as are the density, the permittivity and the bonds.", "properties": {}}, "caveats": ["By our own rule, a cell is partly crystallised if its cations' strongest Bragg peak is over half a perfect crystal's. Glassy ones have 0.15 to 0.4 of it, and some lie between.", "The hybrid's gaps of these glasses can miss those of real films by about 2 eV either way. Silica's is 9.9 eV against a measured 8.9 (Afanas'ev and Stesmans, 2000)."], "quench_ps": 13.8, "partly_crystallised": false, "density_g_cm3": 1.65, "optical_permittivity_zz": 1.945, "gap_ev": {"r2scan": 6.699, "hse06": 7.727, "dielectric_dependent_pbe0": 11.14, "dielectric_dependent_pbe0_with_vibrations": 10.615}, "cations": {"B": {"anions_around": 3.0, "median_bond_angstrom": 1.366}, "Si": {"anions_around": 4.0, "median_bond_angstrom": 1.614}}, "largest_force_left_ev_angstrom": 0.044, "structure_from_learned_potential": {"lattice_angstrom": [[12.389, 0.0, 0.0], [0.0, 12.389, 0.0], [0.0, 0.0, 12.389]], "sites_fractional": [["O", 0.2238, 0.3561, 0.819], ["O", 0.1457, 0.5174, 0.7038], ["O", 0.8944, 0.8555, 0.2538], ["O", 0.1575, 0.0012, 0.1043], ["B", 0.6148, 0.4449, 0.493], ["O", 0.1892, 0.1797, 0.4979], ["O", 0.3572, 0.7082, 0.3313], ["O", 0.8879, 0.511, 0.4052], ["O", 0.1557, 0.6947, 0.6343], ["B", 0.2874, 0.3183, 0.8995], ["O", 0.1708, 0.4051, 0.1564], ["Si", 0.9953, 0.5822, 0.3839], ["Si", 0.6074, 0.3595, 0.0743], ["B", 0.4827, 0.5858, 0.5418], ["B", 0.0939, 0.935, 0.867], ["B", 0.7647, 0.3684, 0.7699], ["O", 0.8788, 0.2568, 0.3774], ["O", 0.0332, 0.0348, 0.2431], ["B", 0.9516, 0.0002, 0.7401], ["B", 0.3048, 0.2868, 0.3134], ["O", 0.7234, 0.7994, 0.3223], ["O", 0.4002, 0.6517, 0.5111], ["O", 0.7036, 0.2016, 0.3519], ["O", 0.711, 0.6161, 0.7511], ["B", 0.5986, 0.1929, 0.3804], ["B", 0.449, 0.8949, 0.0338], ["O", 0.8525, 0.7783, 0.6634], ["O", 0.7319, 0.6141, 0.3616], ["O", 0.9624, 0.3236, 0.139], ["O", 0.0337, 0.2922, 0.4856], ["O", 0.5454, 0.5293, 0.4716], ["B", 0.7839, 0.8548, 0.2492], ["O", 0.6049, 0.5939, 0.9096], ["O", 0.0809, 0.3713, 0.9936], ["Si", 0.8906, 0.0345, 0.5332], ["B", 0.492, 0.2884, 0.2473], ["O", 0.736, 0.3874, 0.0676], ["B", 0.1748, 0.3764, 0.0508], ["O", 0.6669, 0.8388, 0.9835], ["O", 0.474, 0.0934, 0.9325], ["B", 0.7988, 0.552, 0.7667], ["B", 0.381, 0.1536, 0.9342], ["O", 0.1898, 0.0249, 0.3842], ["O", 0.8814, 0.5771, 0.8351], ["O", 0.7351, 0.9168, 0.1723], ["O", 0.3713, 0.2482, 0.8794], ["B", 0.5833, 0.8141, 0.9156], ["O", 0.3422, 0.4455, 0.672], ["B", 0.3039, 0.6628, 0.2453], ["O", 0.2764, 0.5563, 0.2539], ["O", 0.7168, 0.4435, 0.451], ["O", 0.3568, 0.6177, 0.8014], ["B", 0.0284, 0.252, 0.1898], ["O", 0.5232, 0.9208, 0.1116], ["B", 0.9723, 0.7981, 0.3077], ["O", 0.9881, 0.0344, 0.4475], ["O", 0.7899, 0.7336, 0.4941], ["B", 0.6584, 0.21, 0.7436], ["O", 0.0424, 0.6218, 0.4999], ["O", 0.588, 0.2437, 0.0191], ["B", 0.1581, 0.6256, 0.7193], ["B", 0.2361, 0.713, 0.0562], ["O", 0.8678, 0.9362, 0.7724], ["O", 0.567, 0.1826, 0.4856], ["O", 0.2942, 0.1172, 0.991], ["O", 0.2374, 0.3668, 0.3517], ["O", 0.1754, 0.667, 0.8222], ["B", 0.9035, 0.6742, 0.8819], ["B", 0.2206, 0.1298, 0.4054], ["O", 0.2886, 0.1802, 0.3342], ["O", 0.7313, 0.3811, 0.877], ["B", 0.7501, 0.7178, 0.3919], ["Si", 0.0681, 0.9844, 0.3579], ["O", 0.2188, 0.6714, 0.4528], ["O", 0.8044, 0.4541, 0.7148], ["O", 0.0378, 0.848, 0.9032], ["Si", 0.5976, 0.1347, 0.9506], ["Si", 0.6499, 0.931, 0.0761], ["O", 0.746, 0.2743, 0.7181], ["B", 0.0555, 0.7588, 0.9661], ["B", 0.5779, 0.2512, 0.5702], ["B", 0.5465, 0.5005, 0.9157], ["O", 0.9648, 0.6883, 0.3126], ["O", 0.6579, 0.1527, 0.8371], ["O", 0.0482, 0.0037, 0.7933], ["O", 0.3869, 0.3205, 0.2474], ["Si", 0.219, 0.4089, 0.7006], ["O", 0.2706, 0.3508, 0.0039], ["O", 0.5809, 0.361, 0.5566], ["O", 0.1964, 0.9553, 0.9002], ["B", 0.1326, 0.2685, 0.5294], ["B", 0.8563, 0.8274, 0.7629], ["O", 0.1353, 0.7539, 0.0421], ["B", 0.6407, 0.6568, 0.8248], ["B", 0.7894, 0.3805, 0.9717], ["O", 0.5034, 0.5778, 0.6504], ["O", 0.5382, 0.4504, 0.0125], ["O", 0.0564, 0.8529, 0.3551], ["Si", 0.249, 0.9968, 0.0119], ["O", 0.9408, 0.0629, 0.6501], ["Si", 0.423, 0.525, 0.7378], ["O", 0.5674, 0.3515, 0.1973], ["O", 0.4913, 0.4601, 0.8283], ["O", 0.8505, 0.7657, 0.853], ["O", 0.9829, 0.6759, 0.9586], ["O", 0.2829, 0.7208, 0.1558], ["O", 0.898, 0.3729, 0.9637], ["O", 0.8323, 0.9172, 0.529], ["O", 0.4794, 0.8442, 0.9389], ["B", 0.9872, 0.2676, 0.389], ["B", 0.9799, 0.3564, 0.0343], ["B", 0.7784, 0.5239, 0.4065], ["O", 0.049, 0.2545, 0.2982], ["B", 0.2755, 0.6518, 0.8672], ["O", 0.6659, 0.0478, 0.0196], ["O", 0.0803, 0.5068, 0.3209], ["O", 0.6064, 0.7609, 0.8209], ["O", 0.5768, 0.2045, 0.671], ["O", 0.2956, 0.6687, 0.9739], ["O", 0.0811, 0.1761, 0.1268], ["O", 0.1702, 0.3282, 0.6135], ["O", 0.8033, 0.1233, 0.4958], ["B", 0.1404, 0.6617, 0.529], ["B", 0.3279, 0.6769, 0.4328], ["O", 0.3429, 0.9164, 0.0501], ["O", 0.5202, 0.1984, 0.3037], ["B", 0.7962, 0.1946, 0.4114], ["B", 0.0927, 0.0708, 0.1582], ["B", 0.8252, 0.8128, 0.5623], ["Si", 0.1915, 0.4608, 0.2716]]}, "structure_after_r2scan": {"lattice_angstrom": [[12.773, 0.019, -0.398], [0.019, 12.64, 0.344], [-0.398, 0.344, 12.447]], "sites_fractional": [["O", 0.2008, 0.3424, 0.8092], ["O", 0.1549, 0.5028, 0.6718], ["O", 0.8886, 0.8598, 0.2721], ["O", 0.1456, 0.0059, 0.0767], ["B", 0.6371, 0.4347, 0.4975], ["O", 0.1897, 0.1736, 0.4843], ["O", 0.3683, 0.6562, 0.3042], ["O", 0.8948, 0.5123, 0.4022], ["O", 0.1881, 0.6752, 0.6014], ["B", 0.2615, 0.3179, 0.9005], ["O", 0.1367, 0.3971, 0.1421], ["Si", 0.9976, 0.578, 0.3695], ["Si", 0.593, 0.3706, 0.0991], ["B", 0.4901, 0.5496, 0.5298], ["B", 0.1276, 0.9093, 0.8479], ["B", 0.7289, 0.4122, 0.7983], ["O", 0.8825, 0.2542, 0.3686], ["O", 0.0321, 0.0169, 0.2164], ["B", 0.9908, 0.9937, 0.7215], ["B", 0.2974, 0.2952, 0.3061], ["O", 0.7274, 0.7993, 0.3388], ["O", 0.4004, 0.6012, 0.4912], ["O", 0.705, 0.2133, 0.3591], ["O", 0.6802, 0.6675, 0.7812], ["B", 0.6118, 0.2035, 0.4052], ["B", 0.4406, 0.9163, 0.0695], ["O", 0.8653, 0.7862, 0.6771], ["O", 0.7406, 0.6173, 0.3831], ["O", 0.9471, 0.2944, 0.1355], ["O", 0.0394, 0.2855, 0.4759], ["O", 0.5628, 0.5116, 0.4664], ["B", 0.7815, 0.8602, 0.2685], ["O", 0.5749, 0.6126, 0.9253], ["O", 0.0448, 0.3521, 0.9839], ["Si", 0.9108, 0.0271, 0.516], ["B", 0.4891, 0.3083, 0.2749], ["O", 0.7195, 0.3881, 0.0915], ["B", 0.1388, 0.3658, 0.0392], ["O", 0.6455, 0.8636, 0.0093], ["O", 0.4649, 0.1154, 0.9468], ["B", 0.7579, 0.5932, 0.7912], ["B", 0.3694, 0.1655, 0.9362], ["O", 0.183, 0.0324, 0.3645], ["O", 0.8469, 0.6022, 0.8567], ["O", 0.7299, 0.9287, 0.1949], ["O", 0.357, 0.2673, 0.8963], ["B", 0.557, 0.8392, 0.9474], ["O", 0.3442, 0.4237, 0.6881], ["B", 0.3098, 0.6376, 0.2109], ["O", 0.2393, 0.5572, 0.2089], ["O", 0.7376, 0.4419, 0.4651], ["O", 0.3703, 0.617, 0.7631], ["B", 0.0254, 0.2347, 0.1876], ["O", 0.5202, 0.9373, 0.1439], ["B", 0.9727, 0.7989, 0.311], ["O", 0.9888, 0.0308, 0.4196], ["O", 0.8089, 0.7317, 0.5096], ["B", 0.6551, 0.2386, 0.7772], ["O", 0.0633, 0.6065, 0.4794], ["O", 0.5642, 0.256, 0.0551], ["B", 0.1771, 0.6063, 0.6876], ["B", 0.2691, 0.6927, 0.0196], ["O", 0.9048, 0.947, 0.7639], ["O", 0.6073, 0.1697, 0.5115], ["O", 0.2807, 0.1139, 0.964], ["O", 0.2275, 0.3724, 0.332], ["O", 0.1931, 0.641, 0.7914], ["B", 0.9023, 0.688, 0.8878], ["B", 0.2137, 0.1335, 0.3895], ["O", 0.2783, 0.1896, 0.323], ["O", 0.7007, 0.4229, 0.9036], ["B", 0.7604, 0.7178, 0.41], ["Si", 0.0677, 0.9814, 0.3396], ["O", 0.2303, 0.6459, 0.4193], ["O", 0.7483, 0.501, 0.7374], ["O", 0.0767, 0.8149, 0.8583], ["Si", 0.5815, 0.1591, 0.9804], ["Si", 0.6386, 0.949, 0.1024], ["O", 0.7276, 0.3162, 0.7558], ["B", 0.083, 0.7328, 0.936], ["B", 0.6051, 0.2424, 0.5871], ["B", 0.5355, 0.5126, 0.93], ["O", 0.9667, 0.6913, 0.307], ["O", 0.6461, 0.1962, 0.8784], ["O", 0.0883, 0.9855, 0.7736], ["O", 0.3848, 0.3305, 0.2569], ["Si", 0.2206, 0.3931, 0.6905], ["O", 0.2329, 0.3475, 0.9983], ["O", 0.6069, 0.3484, 0.558], ["O", 0.2173, 0.9262, 0.9085], ["B", 0.139, 0.2594, 0.5181], ["B", 0.8791, 0.8424, 0.7688], ["O", 0.165, 0.7159, 0.0105], ["B", 0.6074, 0.6886, 0.8525], ["B", 0.763, 0.3947, 0.9944], ["O", 0.5076, 0.5361, 0.6393], ["O", 0.5293, 0.4632, 0.0296], ["O", 0.0608, 0.8511, 0.3505], ["Si", 0.248, 0.9975, 0.009], ["O", 0.9798, 0.0511, 0.6256], ["Si", 0.4281, 0.5098, 0.7322], ["O", 0.561, 0.3674, 0.2219], ["O", 0.4929, 0.4647, 0.8406], ["O", 0.8674, 0.79, 0.8653], ["O", 0.9974, 0.6688, 0.9428], ["O", 0.3243, 0.6955, 0.1178], ["O", 0.8651, 0.377, 0.9772], ["O", 0.8568, 0.9117, 0.5241], ["O", 0.4594, 0.869, 0.9752], ["B", 0.9887, 0.2582, 0.3817], ["B", 0.9526, 0.3407, 0.034], ["B", 0.7907, 0.5246, 0.4179], ["O", 0.0465, 0.2341, 0.2964], ["B", 0.2953, 0.6433, 0.831], ["O", 0.6493, 0.0672, 0.0479], ["O", 0.0644, 0.5031, 0.298], ["O", 0.568, 0.7882, 0.8553], ["O", 0.5963, 0.2044, 0.6917], ["O", 0.3242, 0.6653, 0.9342], ["O", 0.087, 0.1734, 0.1274], ["O", 0.1845, 0.314, 0.5998], ["O", 0.8209, 0.1148, 0.4848], ["B", 0.1623, 0.6422, 0.4995], ["B", 0.3356, 0.6343, 0.4053], ["O", 0.3406, 0.9442, 0.0871], ["O", 0.5187, 0.2314, 0.3518], ["B", 0.8039, 0.1942, 0.4063], ["B", 0.0905, 0.0657, 0.1403], ["B", 0.8439, 0.8131, 0.5701], ["Si", 0.1688, 0.46, 0.2475]]}, "run_times": ["r²SCAN and HSE06 on the channel's crystal in our DFT code (8 atoms): 40 s on 16 vCPUs (AMD EPYC).", "melt, quench and vibrations of the glass with PET-MAD, 6 runs (130 atoms): 3,027 to 3,882 s each on 4 vCPUs (AMD EPYC).", "r²SCAN relaxation of the glass in our DFT code, 6 runs (130 atoms): 197 to 810 s each on 16 vCPUs (AMD EPYC, Intel Xeon).", "levels of the glass in our DFT code, once with HSE06 and twice with dielectric-dependent PBE0, 6 runs (130 atoms): 247 to 446 s each on 16 vCPUs (AMD EPYC).", "melt and quench of the insulator on the channel with PET-MAD, 10 runs (247 atoms): 593 to 1,406 s each on 16 vCPUs (AMD EPYC, Intel Xeon).", "r²SCAN relaxation of the stack in our DFT code, 10 runs (247 atoms): 156 to 352 s each on 16 vCPUs (AMD EPYC, Intel Xeon)."]}